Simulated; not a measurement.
{"formula": "Mg2MoO4", "space_group": "P4_122", "property": "piezoelectric response", "method": {"name": "r²SCAN+U (U = 2.7 eV on Mo), from the Berry phases and stresses of strained cells, the Born charges and the vibrations at Γ, at 0 K, with those charges from Berry phases, and with the electronic permittivity in HSE06, in its magnetic order", "program": "dft", "known_error": "In our tests of r²SCAN on three crystals like wurtzite, d₃₃ was 2 to 20% from the measured one, and a soft crystal's coefficients, or those whose electrons' and atoms' parts largely cancel, can be much further off; none of those tests was on a magnet."}, "notes": ["Perturbation theory here doesn't take r²SCAN with spin, so the electronic permittivity, on which k² and g rest in part, is HSE06's. In our tests HSE06's electronic permittivity was 5% below the measured one in MnO, and 7 to 25% below PBEsol+U's in four oxides.", "The coefficients are the independent ones of one domain, in Voigt's notation, with x along a and y in the plane of a and b. e is for a held strain, and d for a free crystal.", "The remaining notes are on the crystal's structure and ground state.", "The gap in r²SCAN+U may be too narrow, but a U on Mo or W can also open a gap in a crystal that is really a metal.", "r²SCAN+U can choose the wrong magnetic order, or give one to a crystal that really has none."], "caution": "Some of these results are doubtful; see the notes after them.", "values": {"largest_longitudinal_e_C_per_m2": 0.0, "largest_longitudinal_d_pC_per_N": 0.0, "largest_shear_d_pC_per_N": 0.6, "size_of_hydrostatic_d_pC_per_N": 0.0, "largest_longitudinal_g_mV_m_per_N": 0.0, "largest_thickness_coupling_k2_percent": 0.0, "largest_shear_thickness_coupling_k2_percent": 0.0, "largest_clamped_film_e31f_C_per_m2": 0.04, "largest_harvesting_figure_GPa": 0.0, "e_C_per_m2": {"e14": 0.04}, "d_pC_per_N": {"d14": 0.6}, "elastic_constants_GPa": {"C11": 278, "C12": 69.5, "C13": 113, "C33": 215, "C44": 69.0, "C66": 44.9}}, "structure": {"cell": {"a": 6.028, "c": 8.674}, "sites": [["Mg", "4a", 0, 0.2456, 0], ["Mg", "4c", 0.2453, 0.2453, 0.375], ["Mo", "4b", 0.5, 0.2466, 0], ["O", "8d", 0.0225, 0.2581, 0.7582], ["O", "8d", 0.2546, 0.4842, 0.9939]], "relaxed_in": "r²SCAN+U (U = 2.7 eV on Mo)", "starting_structure": "a calculated one from the Alexandria database"}, "ground_state": {"method": "r²SCAN+U", "program": "dft", "energy_above_hull_meV_per_atom": 30, "magnetic_order": "antiferromagnetic"}, "notes_on_the_results": {"notes": ["Its symmetry allows a shear response alone, and no longitudinal one. Of e₁₄, +0.01 comes from the electrons with the atoms held, and +0.03 from the atoms' shifts.", "A plate's most nearly longitudinal thickness vibration has a coupling k² of under 0.1%, however the plate is cut. A shear thickness vibration's k² is under 0.1% in any cut.", "In a film that its substrate holds in the plane, the transverse coefficient e₃₁,f, which is the charge on its faces for a stretch in the plane, is up to 0.04 C/m² in size, with the film's normal along (x, y, z) = (0.35, 0.92, 0.17). The harvesting figure e₃₁,f²/ε is under 0.1 GPa.", "The largest shear coefficient of any cut is 0.6 pC/N in size, with the field along any direction normal to c, and the shear in the plane normal to the field. The crystal isn't polar, so an equal pressure on all sides gives no polarisation.", "No total e here reaches 0.1 C/m², and two programs' values can differ by 0.02 C/m², so e and the figures that follow from it are rough.", "For comparison, the crystal was relaxed again and calculated wholly in PBEsol, with a U of 4.38 eV on Mo. Its volume there is the same. That gives a largest longitudinal e of 0.00 C/m² and d of 0.0 pC/N. That relaxation, and any run in PBEsol with phonons or Berry phases, count in this record's times, but not in its values.", "The remaining notes are on the crystal's structure and ground state.", "A U works against bonds between atoms of Mo or W, and favours moments in their place: in our tests with r²SCAN, it removed the pairs of MoO₂'s measured structure, and took the real La₂Mo₂O₇ from 9 to 67 meV per atom above the hull. Here such atoms have moments and lie near enough to bond, so those moments, the structure and any gap may be false, and the crystal may seem more stable than it is."]}, "run_times": {"this_property": ["r²SCAN+U finite-difference Γ-point phonons with their ground state (56 atoms, 36 k-points, spin-polarised): 2.4 h on 16 vCPUs (AMD EPYC).", "r²SCAN+U single point with Berry-phase polarisation, 29 runs (56 atoms, 4×4×4 k-mesh, spin-polarised): 5.1 to 15 min each on 16 vCPUs (AMD EPYC), summing to 4.9 h.", "HSE06 single point (56 atoms, 8 k-points, spin-polarised): 9.4 min on 16 vCPUs (AMD EPYC).", "HSE06 DFPT permittivity and Born charges with their ground state (56 atoms, 8 k-points, spin-polarised): 67 min on 32 vCPUs (AMD EPYC).", "PBEsol+U single point, 3 runs (56 atoms, spin-polarised): from 16 s (3×3×3 k-mesh) to 39 s (54 k-points) on 16 vCPUs (AMD EPYC), summing to 71 s.", "PBEsol+U search for the lowest filling of the orbitals (56 atoms, 4 k-points, spin-polarised, light settings): 1.8 min on 16 vCPUs (AMD EPYC).", "PBEsol+U relaxation (56 atoms, 3×3×3 k-mesh, spin-polarised, 6 steps): 32 s on 16 vCPUs (AMD EPYC).", "PBEsol+U single point with band energies, 3 runs (56 atoms, 54 k-points, spin-polarised): from 56 s (bands at 9 k-points) to 2.8 min (bands at 53 k-points) on 16 vCPUs (AMD EPYC), summing to 5.2 min.", "PBEsol+U DFPT Γ-point phonons, permittivity and Born charges with their ground state (56 atoms, 36 k-points, 144-point k-mesh for the field's response in a reduced basis, spin-polarised): 98 min on 32 vCPUs (AMD EPYC).", "PBEsol+U single point with Berry-phase polarisation, 5 runs (56 atoms, 4×4×4 k-mesh, spin-polarised): 5.1 to 8.7 min each on 16 vCPUs (AMD EPYC), summing to 35 min.", "Together these used 218 vCPU-hours."]}}